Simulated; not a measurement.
{"formula": "IrVO5", "space_group": "C2/c", "property": "magnetic moments under pressure", "method": {"name": "r²SCAN, from cells of slightly less and more volume with the shape and atoms relaxed, at 0 K", "program": "dft", "known_error": "In our tests of r²SCAN on three strongly magnetic metals, the net moment's fall with pressure was within 12% of the measured one in two of them, but three times too small in YFe₂, and in 29 crystals whose d ln m/d ln V was 1 or more, another meta-GGA found no magnetic order in half, and typically differed by a factor of two in the rest."}, "notes": ["The values leave out spin–orbit coupling.", "The remaining notes are on the crystal's structure and ground state.", "Without a U, r²SCAN can turn an insulating oxide or halide with moments into a metal.", "r²SCAN can give a metal moments that are too large, or that the real one lacks, and can choose the wrong order."], "caution": "The crystal's structure or ground state is in some doubt; see the notes after the results.", "values": {"log_moment_slope_with_log_volume": 1.46, "hydrostatic_bulk_modulus_GPa": 34.8}, "structure": {"cell": {"a": 7.637, "b": 7.628, "c": 7.215, "beta": 119.27}, "sites": [["Ir", "4a", 0, 0, 0], ["V", "4e", 0, 0.3844, 0.25], ["O", "4e", 0, 0.9535, 0.25], ["O", "8f", 0.0161, 0.2506, 0.4469], ["O", "8f", 0.2065, 0.4809, 0.844]], "relaxed_in": "r²SCAN", "starting_structure": "a calculated one from the Alexandria database"}, "ground_state": {"method": "r²SCAN", "program": "dft", "energy_above_hull_meV_per_atom": 64, "magnetic_order": "antiferromagnetic"}, "notes_on_the_results": {"notes": ["With 2% less and more volume (steps of 0.02 in ln V), and the shape and atoms relaxed, in the same magnetic order, the pressure changes by +0.70 and −0.69 GPa, which is a bulk modulus of 34.8 GPa. Each 1% of volume changes a by −0.04%, b by 0.94% and c by 0.03%, and the angles too.", "The integral of the spin density's size, which is 0.09 μB per atom, changes by −3.18% when squeezed and by +2.66% when stretched, so d ln m/d ln V is 1.46.", "The remaining notes are on the crystal's structure and ground state.", "Spin–orbit coupling takes the ground state's density of states at the Fermi level from 0.11 to 0.15 per eV per atom.", "The moments vanish in a run with spin–orbit coupling, so the magnetic order that is given may exist only without it."]}, "run_times": {"this_property": ["r²SCAN relaxation in a fixed cell, 7 runs (14 atoms, 512 k-points, spin-polarised): from 51 s (2 steps) to 2.6 min (5 steps) on 16 vCPUs (AMD EPYC), summing to 12 min."]}}